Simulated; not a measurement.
{"formula": "Gd3(SeO3)4F", "space_group": "P6_3mc", "property": "phonon spectrum", "method": {"name": "harmonic phonons by finite displacements in r²SCAN", "program": "Our DFT code for the forces and phonopy 4.13 for the interpolation, with our own scripts for the force constants and sums", "known_error": "In our tests of r²SCAN, 11 of 136 crystals with a measured structure had an imaginary mode, and in 7 crystals whose lowest mode was at 20i to 73i cm⁻¹, VASP's lay within 9 cm⁻¹ of it."}, "notes": ["The force constants are from frozen waves at 4 distinct wavevectors, on a superlattice that is at least 13 Å across.", "The LO–TO splitting is from Born charges and ε∞ found by perturbation theory in our DFT code with PBEsol, on the crystal as relaxed in PBEsol, so the longitudinal modes and the highest frequency are less sure than the rest.", "The optical frequencies at Γ are without the shift of the longitudinal modes.", "The zone's boundary is listed only where a wave doubles the cell.", "The dispersion's lines are in the reciprocal axes of the conventional cell, and run from Γ up to the wave that doubles the primitive cell. A point with * is interpolated, which is least sure for the lowest branches, and can make a real mode imaginary. At ζ = 0 the longitudinal modes have their shift for that direction. Only the lowest and the highest modes are listed, and … stands for the rest.", "A negative frequency is an imaginary one.", "The remaining notes are on the crystal's structure and ground state.", "The gap in r²SCAN is typically 20 to 30% too narrow, by our tests.", "r²SCAN can choose the wrong magnetic order, or give one to a crystal that really has none."], "caution": "Some of these results are doubtful; see the notes after them.", "structure": {"cell": {"a": 10.463, "c": 6.916}, "sites": [["Gd", "6c", 0.4624, 0.5376, 0], ["Se", "2b", "1/3", "2/3", 0.4334], ["Se", "6c", 0.1556, 0.8444, 0.769], ["O", "6c", 0.1831, 0.8169, 0.004], ["O", "6c", 0.4177, 0.5823, 0.3224], ["O", "12d", 0.0821, 0.4156, 0.697], ["F", "2b", "1/3", "2/3", 0.9517]], "relaxed_in": "r²SCAN", "starting_structure": "a calculated one from the Materials Project"}, "values": {"has_imaginary_modes": true, "most_imaginary_frequency_cm-1": -12, "most_imaginary_at": "Γ", "highest_frequency_cm-1": 881, "optical_frequencies_at_gamma_cm-1": [-12, 53, 56, 56, 71, 71, 85, 85, 88, 88, 96, 99, 99, 99, 108, 110, 110, 124, 127, 127, 129, 129, 131, 133, 133, 140, 141, 148, 148, 153, 153, 154, 160, 161, 162, 162, 173, 173, 183, 185, 185, 186, 195, 195, 201, 201, 204, 204, 209, 209, 210, 210, 215, 228, 231, 231, 234, 244, 258, 264, 264, 272, 272, 286, 286, 322, 322, 328, 328, 342, 342, 349, 349, 350, 368, 374, 374, 376, 376, 412, 433, 435, 435, 440, 440, 459, 459, 472, 474, 481, 485, 485, 500, 687, 687, 691, 691, 728, 728, 731, 734, 739, 743, 743, 767, 780, 780, 820, 821, 825, 825, 853, 853, 860, 860, 862, 875], "highest_longitudinal_frequency_at_gamma_cm-1": 881, "frequencies_at_zone_boundary_cm-1": {"M": [3, 34, 43, 51, 56, 62, 64, 67, 67, 68, 83, 91, 95, 98, 104, 106, 108, 110, 115, 119, 121, 126, 129, 131, 136, 137, 138, 138, 142, 144, 145, 149, 151, 152, 154, 158, 159, 163, 164, 168, 169, 183, 184, 189, 190, 193, 194, 198, 199, 201, 202, 206, 206, 210, 216, 219, 224, 229, 234, 239, 244, 247, 268, 275, 278, 279, 281, 284, 322, 328, 328, 329, 348, 349, 349, 359, 360, 360, 364, 370, 373, 376, 417, 421, 435, 439, 446, 450, 465, 468, 473, 473, 477, 479, 492, 496, 687, 693, 702, 707, 726, 729, 734, 742, 742, 743, 758, 763, 779, 810, 816, 826, 831, 842, 847, 852, 859, 860, 870, 871], "L": [43, 43, 51, 51, 63, 63, 80, 80, 83, 83, 91, 91, 92, 92, 102, 102, 103, 103, 114, 114, 115, 115, 126, 126, 136, 136, 137, 137, 146, 146, 149, 149, 155, 155, 157, 157, 168, 168, 171, 171, 175, 175, 189, 189, 192, 192, 193, 193, 199, 199, 203, 203, 207, 207, 214, 214, 228, 228, 229, 229, 243, 243, 257, 257, 280, 280, 280, 280, 328, 328, 328, 328, 351, 351, 353, 353, 362, 362, 367, 367, 375, 375, 421, 421, 439, 439, 441, 441, 467, 467, 471, 471, 483, 483, 499, 499, 691, 691, 703, 703, 727, 727, 739, 739, 744, 744, 761, 761, 799, 799, 803, 803, 832, 832, 851, 851, 859, 859, 864, 864], "A": [49, 49, 49, 49, 62, 62, 78, 78, 78, 78, 78, 78, 92, 92, 98, 98, 98, 98, 106, 106, 106, 106, 120, 120, 136, 136, 136, 136, 147, 147, 147, 147, 155, 155, 155, 155, 173, 173, 182, 182, 182, 182, 190, 190, 190, 190, 191, 191, 203, 203, 203, 203, 207, 207, 216, 216, 221, 221, 248, 248, 248, 248, 253, 253, 278, 278, 278, 278, 328, 328, 328, 328, 348, 348, 348, 348, 369, 369, 371, 371, 371, 371, 424, 424, 436, 436, 436, 436, 473, 473, 473, 473, 473, 473, 507, 507, 691, 691, 691, 691, 733, 733, 736, 736, 736, 736, 771, 771, 802, 802, 802, 802, 826, 826, 852, 852, 852, 852, 871, 871]}, "dispersion_cm-1": {"(ζ, 0, 0)": {"ζ = 0": [-12, 0, 0, 0, 53, 56, 56, 71, 71, 85, 86, 88, 88, 96, 99, 99, 99, 108, 110, 110, 124, "…", 853, 858, 860, 860, 862, 875], "ζ = 1/4*": [-8, 21, 27, 37, 56, 58, 61, 70, 71, 77, 82, 90, 92, 96, 101, "…", 855, 860, 860, 866, 874], "ζ = 1/2": [3, 34, 43, 51, 56, 62, 64, 67, 67, 68, 83, 91, 95, 98, 104, "…", 852, 859, 860, 870, 871]}, "(ζ, ζ, 0)": {"ζ = 0": [-12, 0, 0, 0, 53, 56, 56, 71, 71, 85, 86, 88, 88, 96, 99, 99, 99, 108, 110, 110, 124, "…", 853, 858, 860, 860, 862, 875], "ζ = 1/3*": [34, 34, 43, 43, 55, 59, 68, 69, 71, 71, 87, 87, 98, 100, 103, 103, 104, 112, 112, 121, 121, 127, 127, "…", 845, 849, 852, 852, 868, 869, 869], "ζ = 1/2": [3, 34, 43, 51, 56, 62, 64, 67, 67, 68, 83, 91, 95, 98, 104, "…", 852, 859, 860, 870, 871]}, "(0, 0, ζ)": {"ζ = 0": [-12, 0, 0, 0, 53, 56, 56, 71, 71, 85, 85, 88, 88, 96, 99, 99, 99, 108, 110, 110, 127, 127, 128, 129, 129, "…", 830, 853, 853, 860, 860, 862, 881], "ζ = 1/4*": [28, 28, 33, 50, 55, 55, 55, 78, 78, 81, 81, 87, 87, 93, 96, 100, 100, 102, 108, 108, 121, 121, 125, "…", 829, 852, 852, 856, 856, 865, 878], "ζ = 1/2": [49, 49, 49, 49, 62, 62, 78, 78, 78, 78, 78, 78, 92, 92, 98, 98, 98, 98, 106, 106, 106, 106, 120, 120, 136, 136, 136, 136, 147, 147, 147, 147, 155, 155, 155, 155, 173, 173, 182, 182, 182, 182, 190, 190, 190, 190, "…", 771, 771, 802, 802, 802, 802, 826, 826, 852, 852, 852, 852, 871, 871]}}, "density_of_states": {"bin_width_cm-1": 50, "percent_of_modes": [3, 9, 15, 14, 10, 6, 5, 7, 5, 6, 0, 0, 0, 2, 6, 3, 4, 5], "percent_imaginary": "<0.1"}, "mean_frequency_cm-1": null, "zero_point_energy_meV_per_atom": null, "vibrational_entropy_J_per_K_mol_atoms": null, "isochoric_heat_capacity_J_per_K_mol_atoms": null}, "ground_state": {"method": "r²SCAN", "program": "our DFT code", "energy_above_hull_meV_per_atom": 0, "magnetic_order": "ferromagnetic", "kind_of_order_is_decided_in_this_method": false}, "notes_on_the_results": {"notes": ["There are imaginary modes at 1 of the 4 wavevectors that were calculated. The lowest calculated mode is 12i cm⁻¹ at Γ. It has 39% of its kinetic energy on Gd, 36% on Se and 24% on O, and moves the atoms mostly perpendicular to c. So the crystal would probably distort at 0 K, unless zero-point motion prevents it. Heat can make such a structure stable, which harmonic phonons can't show.", "The sums over the modes don't count as values, since they need every mode to be real. With every imaginary mode taken as a real one of the same size, the sums over the zone give a mean frequency of 340 cm⁻¹, a zero-point energy of 63.3 meV per atom, and at 298 K an entropy of 23.4 and a heat capacity of 19.4 J/(K·mol of atoms). The lowest gap in the spectrum runs from 291 to 322 cm⁻¹.", "The forces are those of its calculated ferromagnetic order at 0 K.", "The remaining notes are on the crystal's structure and ground state.", "The magnetic order is undecided, since the lowest states are too close to rank with confidence."]}, "run_times": {"this_property": ["Our DFT code, r²SCAN single point, 106 runs (spin-polarised): from 45 s (40 atoms, 48 k-points) to 5.5 min (80 atoms, 24 k-points) on 16 vCPUs (AMD EPYC), summing to 5.0 h.", "Our DFT code, PBEsol single point (40 atoms, 36 k-points, spin-polarised): 66 s on 4 vCPUs (AMD EPYC).", "Our DFT code, PBEsol single point (40 atoms, 96 k-points, spin-polarised): 39 s on 16 vCPUs (AMD EPYC).", "Our DFT code, PBEsol relaxation (40 atoms, 36 k-points, spin-polarised, 6 steps): 45 s on 16 vCPUs (AMD EPYC).", "Our DFT code, PBEsol single point with band energies, 2 runs (40 atoms, 96 k-points, spin-polarised): 37 s (bands at 3 k-points) and 68 s (bands at 25 k-points) on 16 vCPUs (AMD EPYC).", "Our DFT code, PBEsol DFPT permittivity and Born charges with their ground state (40 atoms, 36 k-points, further k-points of its own for the field's response, spin-polarised): 1.9 min on 16 vCPUs (AMD EPYC).", "phonopy, phonon spectrum and thermal properties from given force constants (40 atoms): 6 s on 4 vCPUs (AMD EPYC).", "phonopy, phonon density of states from given force constants (40 atoms): 3 s on 4 vCPUs (AMD EPYC).", "phonopy, phonon dispersion from given force constants (40 atoms): 2 s on 4 vCPUs (AMD EPYC).", "Together these used 82 vCPU-hours."]}}